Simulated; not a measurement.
{"material": "amorphous Y₀.₈Ca₀.₂O₁.₄ on GaN", "family": "amorphous insulators on GaN and silicon carbide", "design": {"channel": "GaN", "host": "Y", "guest": "Ca", "share": 0.2, "nitrogen": 0}, "what": "one periodic stack of amorphous Y₀.₈Ca₀.₂O₁.₄ and GaN(0001), with two interfaces", "formula": "Ca9Ga120Y36H18N120O72", "method": "Quenched from the melt with the learned potential PET-MAD, and partly relaxed in r²SCAN with the channel's inner planes held. The barriers use this stack's line-up, HSE06 edges for the channel, and dielectric-dependent PBE0 edges for the vibrating glass. The channel is two mirrored halves, whose backs are capped with hydrogen and face each other across a gap.", "check_against_measurements": {"summary": "Barriers for holes were compared with 18 photoemission values from three groups, mostly of simple oxides on GaN. A change of insulator within one group's values was 0.63 eV off, against 1.03 eV for predicting no change, but among the metal oxides alone it was hardly better than predicting no change. Barriers for electrons failed the same check (1.6 eV off, no better than no change), and oxynitrides, the interface's own dipole and the other properties are unchecked.", "properties": {"barrier for holes": {"bar": "missed, with an error in a change of 0.63 eV, where 0.5 was allowed and predicting no change gives 1.03", "least_change_taken_as_resolved": "0.65 eV"}}, "failed": {"barrier for electrons": "an error in a change of 1.63 eV, against a bar of 0.50 and 1.60 for predicting no change"}}, "known_limit": "Against 12 measured cases on GaN and SiC, ten of this method's conduction edges were within about 0.8 eV, as often high as low. MgO's was about 3 eV too low, and that of an oxide of Al and Ti 1.5 eV too high. So a change in the barrier for electrons between insulators was no better than predicting none.", "caveats": ["By our own rule, a cell is partly crystallised if its cations' strongest Bragg peak is over half a perfect crystal's. Glassy ones have 0.15 to 0.4 of it, and some lie between.", "The hybrid's gaps of these glasses can miss those of real films by about 2 eV either way. Silica's is 9.9 eV against a measured 8.9 (Afanas'ev and Stesmans, 2000), and MgO's barriers on GaN are 2.3 eV for holes and 0.1 for electrons, against a measured 1.2 and 2.8 (Supardan and colleagues, 2019)."], "quench_ps": 13.8, "partly_crystallised": false, "strongest_bragg_peak_of_the_cations": 0.215, "barriers_ev": {"electrons": 1.648, "holes": 0.707}, "r2scan_gap_at_one_k_point_ev": 2.336, "largest_force_left_ev_angstrom": 0.06, "structure_from_learned_potential": {"lattice_angstrom": [[9.567, 5.524, 0.0], [-9.567, 5.524, 0.0], [0.0, 0.0, 48.712]], "sites_fractional": [["Ga", 0.0138, 0.4944, 0.5764], ["Ga", 0.1612, 0.8275, 0.5774], ["Ga", 0.0012, 0.0003, 0.5759], ["Ga", 0.1747, 0.3318, 0.5768], ["Ga", 0.338, 0.6719, 0.5774], ["Ga", 0.3455, 0.1668, 0.5763], ["Ga", 0.4987, 0.5011, 0.5768], ["Ga", 0.6702, 0.8319, 0.5781], ["Ga", 0.4972, 0.992, 0.5758], ["Ga", 0.6678, 0.338, 0.5656], ["Ga", 0.8371, 0.6656, 0.5787], ["Ga", 0.8312, 0.1642, 0.5746], ["N", 0.1694, 0.6676, 0.5629], ["N", 0.331, 0.9931, 0.5632], ["N", 0.1751, 0.1647, 0.5636], ["N", 0.3337, 0.5021, 0.5632], ["N", 0.506, 0.8332, 0.5625], ["N", 0.5009, 0.3377, 0.5609], ["N", 0.6708, 0.6641, 0.564], ["N", 0.833, 0.9986, 0.5627], ["N", 0.6628, 0.1659, 0.5625], ["N", 0.843, 0.5009, 0.5639], ["N", 0.9977, 0.831, 0.5634], ["N", 0.0034, 0.3253, 0.5623], ["Ga", 0.1682, 0.6678, 0.5231], ["Ga", 0.3324, 0.9985, 0.5231], ["Ga", 0.1674, 0.1665, 0.5232], ["Ga", 0.333, 0.5007, 0.5232], ["Ga", 0.5008, 0.8324, 0.5229], ["Ga", 0.4967, 0.334, 0.5211], ["Ga", 0.6674, 0.6667, 0.5237], ["Ga", 0.8328, 0.9986, 0.5228], ["Ga", 0.6659, 0.1636, 0.5214], ["Ga", 0.8383, 0.5043, 0.5221], ["Ga", 1.0, 0.8332, 0.5232], ["Ga", 0.0011, 0.3324, 0.5226], ["N", 0.0, 0.5, 0.5095], ["N", 0.1667, 0.8333, 0.5095], ["N", 0.0, 0.0, 0.5095], ["N", 0.1667, 0.3333, 0.5095], ["N", 0.3333, 0.6667, 0.5095], ["N", 0.3333, 0.1667, 0.5095], ["N", 0.5, 0.5, 0.5095], ["N", 0.6667, 0.8333, 0.5095], ["N", 0.5, 0.0, 0.5095], ["N", 0.6667, 0.3333, 0.5095], ["N", 0.8333, 0.6667, 0.5095], ["N", 0.8333, 0.1667, 0.5095], ["Ga", 0.0, 0.5, 0.4694], ["Ga", 0.1667, 0.8333, 0.4694], ["Ga", 0.0, 0.0, 0.4694], ["Ga", 0.1667, 0.3333, 0.4694], ["Ga", 0.3333, 0.6667, 0.4694], ["Ga", 0.3333, 0.1667, 0.4694], ["Ga", 0.5, 0.5, 0.4694], ["Ga", 0.6667, 0.8333, 0.4694], ["Ga", 0.5, 0.0, 0.4694], ["Ga", 0.6667, 0.3333, 0.4694], ["Ga", 0.8333, 0.6667, 0.4694], ["Ga", 0.8333, 0.1667, 0.4694], ["N", 0.1667, 0.6667, 0.4562], ["N", 0.3333, 1.0, 0.4562], ["N", 0.1667, 0.1667, 0.4562], ["N", 0.3333, 0.5, 0.4562], ["N", 0.5, 0.8333, 0.4562], ["N", 0.5, 0.3333, 0.4562], ["N", 0.6667, 0.6667, 0.4562], ["N", 0.8333, 1.0, 0.4562], ["N", 0.6667, 0.1667, 0.4562], ["N", 0.8333, 0.5, 0.4562], ["N", 0.0, 0.8333, 0.4562], ["N", 1.0, 0.3333, 0.4562], ["Ga", 0.1667, 0.6667, 0.416], ["Ga", 0.3333, 1.0, 0.416], ["Ga", 0.1667, 0.1667, 0.416], ["Ga", 0.3333, 0.5, 0.416], ["Ga", 0.5, 0.8333, 0.416], ["Ga", 0.5, 0.3333, 0.416], ["Ga", 0.6667, 0.6667, 0.416], ["Ga", 0.8333, 1.0, 0.416], ["Ga", 0.6667, 0.1667, 0.416], ["Ga", 0.8333, 0.5, 0.416], ["Ga", 0.0, 0.8333, 0.416], ["Ga", 1.0, 0.3333, 0.416], ["N", 0.0, 0.5, 0.4029], ["N", 0.1667, 0.8333, 0.4029], ["N", 0.0, 0.0, 0.4029], ["N", 0.1667, 0.3333, 0.4029], ["N", 0.3333, 0.6667, 0.4029], ["N", 0.3333, 0.1667, 0.4029], ["N", 0.5, 0.5, 0.4029], ["N", 0.6667, 0.8333, 0.4029], ["N", 0.5, 0.0, 0.4029], ["N", 0.6667, 0.3333, 0.4029], ["N", 0.8333, 0.6667, 0.4029], ["N", 0.8333, 0.1667, 0.4029], ["Ga", 0.0, 0.5, 0.3627], ["Ga", 0.1667, 0.8333, 0.3627], ["Ga", 0.0, 0.0, 0.3627], ["Ga", 0.1667, 0.3333, 0.3627], ["Ga", 0.3333, 0.6667, 0.3627], ["Ga", 0.3333, 0.1667, 0.3627], ["Ga", 0.5, 0.5, 0.3627], ["Ga", 0.6667, 0.8333, 0.3627], ["Ga", 0.5, 0.0, 0.3627], ["Ga", 0.6667, 0.3333, 0.3627], ["Ga", 0.8333, 0.6667, 0.3627], ["Ga", 0.8333, 0.1667, 0.3627], ["N", 0.1667, 0.6667, 0.3496], ["N", 0.3333, 1.0, 0.3496], ["N", 0.1667, 0.1667, 0.3496], ["N", 0.3333, 0.5, 0.3496], ["N", 0.5, 0.8333, 0.3496], ["N", 0.5, 0.3333, 0.3496], ["N", 0.6667, 0.6667, 0.3496], ["N", 0.8333, 1.0, 0.3496], ["N", 0.6667, 0.1667, 0.3496], ["N", 0.8333, 0.5, 0.3496], ["N", 0.0, 0.8333, 0.3496], ["N", 1.0, 0.3333, 0.3496], ["H", 0.3333, 1.0, 0.3286], ["H", 0.1667, 0.1667, 0.3286], ["H", 0.3333, 0.5, 0.3286], ["H", 0.5, 0.8333, 0.3286], ["H", 0.6667, 0.6667, 0.3286], ["H", 0.6667, 0.1667, 0.3286], ["H", 0.8333, 0.5, 0.3286], ["H", 0.0, 0.8333, 0.3286], ["H", 1.0, 0.3333, 0.3286], ["Ga", 0.0036, 0.4998, 0.0016], ["Ga", 0.1686, 0.834, 0.9972], ["Ga", 0.0018, 0.0023, 0.0068], ["Ga", 0.1679, 0.3375, 0.0005], ["Ga", 0.3372, 0.6691, 0.009], ["Ga", 0.3331, 0.168, 0.9982], ["Ga", 0.5012, 0.4999, 0.9985], ["Ga", 0.6657, 0.8312, 0.9991], ["Ga", 0.5033, 0.0071, 0.997], ["Ga", 0.679, 0.344, 0.994], ["Ga", 0.8322, 0.6724, 1.0], ["Ga", 0.8349, 0.1638, 0.9996], ["N", 0.1696, 0.6707, 0.0141], ["N", 0.3341, 0.0005, 0.0116], ["N", 0.1686, 0.1705, 0.0137], ["N", 0.3366, 0.5012, 0.0144], ["N", 0.5029, 0.8407, 0.0132], ["N", 0.505, 0.3334, 0.0108], ["N", 0.664, 0.6661, 0.0135], ["N", 0.8316, 0.996, 0.014], ["N", 0.67, 0.1722, 0.011], ["N", 0.8381, 0.5068, 0.0126], ["N", 0.005, 0.8359, 0.0131], ["N", 0.9991, 0.331, 0.014], ["Ga", 0.1649, 0.6674, 0.0543], ["Ga", 0.3337, 0.0, 0.052], ["Ga", 0.169, 0.1685, 0.054], ["Ga", 0.3344, 0.4981, 0.0545], ["Ga", 0.5031, 0.8375, 0.0539], ["Ga", 0.502, 0.3333, 0.0516], ["Ga", 0.666, 0.6662, 0.0531], ["Ga", 0.8318, 0.9997, 0.0541], ["Ga", 0.6669, 0.1687, 0.0517], ["Ga", 0.8322, 0.4996, 0.0526], ["Ga", 0.0007, 0.8317, 0.0537], ["Ga", 0.9995, 0.3325, 0.0535], ["N", 0.0, 0.5, 0.0665], ["N", 0.1667, 0.8333, 0.0665], ["N", 0.0, 0.0, 0.0665], ["N", 0.1667, 0.3333, 0.0665], ["N", 0.3333, 0.6667, 0.0665], ["N", 0.3333, 0.1667, 0.0665], ["N", 0.5, 0.5, 0.0665], ["N", 0.6667, 0.8333, 0.0665], ["N", 0.5, 0.0, 0.0665], ["N", 0.6667, 0.3333, 0.0665], ["N", 0.8333, 0.6667, 0.0665], ["N", 0.8333, 0.1667, 0.0665], ["Ga", 0.0, 0.5, 0.1066], ["Ga", 0.1667, 0.8333, 0.1066], ["Ga", 0.0, 0.0, 0.1066], ["Ga", 0.1667, 0.3333, 0.1066], ["Ga", 0.3333, 0.6667, 0.1066], ["Ga", 0.3333, 0.1667, 0.1066], ["Ga", 0.5, 0.5, 0.1066], ["Ga", 0.6667, 0.8333, 0.1066], ["Ga", 0.5, 0.0, 0.1066], ["Ga", 0.6667, 0.3333, 0.1066], ["Ga", 0.8333, 0.6667, 0.1066], ["Ga", 0.8333, 0.1667, 0.1066], ["N", 0.1667, 0.6667, 0.1198], ["N", 0.3333, 1.0, 0.1198], ["N", 0.1667, 0.1667, 0.1198], ["N", 0.3333, 0.5, 0.1198], ["N", 0.5, 0.8333, 0.1198], ["N", 0.5, 0.3333, 0.1198], ["N", 0.6667, 0.6667, 0.1198], ["N", 0.8333, 1.0, 0.1198], ["N", 0.6667, 0.1667, 0.1198], ["N", 0.8333, 0.5, 0.1198], ["N", 0.0, 0.8333, 0.1198], ["N", 1.0, 0.3333, 0.1198], ["Ga", 0.1667, 0.6667, 0.16], ["Ga", 0.3333, 1.0, 0.16], ["Ga", 0.1667, 0.1667, 0.16], ["Ga", 0.3333, 0.5, 0.16], ["Ga", 0.5, 0.8333, 0.16], ["Ga", 0.5, 0.3333, 0.16], ["Ga", 0.6667, 0.6667, 0.16], ["Ga", 0.8333, 1.0, 0.16], ["Ga", 0.6667, 0.1667, 0.16], ["Ga", 0.8333, 0.5, 0.16], ["Ga", 0.0, 0.8333, 0.16], ["Ga", 1.0, 0.3333, 0.16], ["N", 0.0, 0.5, 0.1731], ["N", 0.1667, 0.8333, 0.1731], ["N", 0.0, 0.0, 0.1731], ["N", 0.1667, 0.3333, 0.1731], ["N", 0.3333, 0.6667, 0.1731], ["N", 0.3333, 0.1667, 0.1731], ["N", 0.5, 0.5, 0.1731], ["N", 0.6667, 0.8333, 0.1731], ["N", 0.5, 0.0, 0.1731], ["N", 0.6667, 0.3333, 0.1731], ["N", 0.8333, 0.6667, 0.1731], ["N", 0.8333, 0.1667, 0.1731], ["Ga", 0.0, 0.5, 0.2133], ["Ga", 0.1667, 0.8333, 0.2133], ["Ga", 0.0, 0.0, 0.2133], ["Ga", 0.1667, 0.3333, 0.2133], ["Ga", 0.3333, 0.6667, 0.2133], ["Ga", 0.3333, 0.1667, 0.2133], ["Ga", 0.5, 0.5, 0.2133], ["Ga", 0.6667, 0.8333, 0.2133], ["Ga", 0.5, 0.0, 0.2133], ["Ga", 0.6667, 0.3333, 0.2133], ["Ga", 0.8333, 0.6667, 0.2133], ["Ga", 0.8333, 0.1667, 0.2133], ["N", 0.1667, 0.6667, 0.2264], ["N", 0.3333, 1.0, 0.2264], ["N", 0.1667, 0.1667, 0.2264], ["N", 0.3333, 0.5, 0.2264], ["N", 0.5, 0.8333, 0.2264], ["N", 0.5, 0.3333, 0.2264], ["N", 0.6667, 0.6667, 0.2264], ["N", 0.8333, 1.0, 0.2264], ["N", 0.6667, 0.1667, 0.2264], ["N", 0.8333, 0.5, 0.2264], ["N", 0.0, 0.8333, 0.2264], ["N", 1.0, 0.3333, 0.2264], ["H", 0.3333, 1.0, 0.2473], ["H", 0.1667, 0.1667, 0.2473], ["H", 0.3333, 0.5, 0.2473], ["H", 0.5, 0.8333, 0.2473], ["H", 0.6667, 0.6667, 0.2473], ["H", 0.6667, 0.1667, 0.2473], ["H", 0.8333, 0.5, 0.2473], ["H", 0.0, 0.8333, 0.2473], ["H", 1.0, 0.3333, 0.2473], ["O", 0.0783, 0.4883, 0.8402], ["Y", 0.9853, 0.1824, 0.6325], ["Y", 0.6814, 0.3366, 0.8114], ["Y", 0.2148, 0.8766, 0.761], ["Y", 0.6475, 0.2169, 0.6274], ["O", 0.5107, 0.9953, 0.6139], ["O", 0.4329, 0.7856, 0.8509], ["O", 0.0591, 0.5395, 0.9106], ["Y", 0.7056, 0.1423, 0.7583], ["O", 0.9719, 0.1481, 0.676], ["O", 0.8088, 0.1706, 0.6121], ["Y", 0.7987, 0.957, 0.6991], ["O", 0.7899, 0.5666, 0.8163], ["O", 0.0253, 0.1106, 0.8032], ["Y", 0.8914, 0.7376, 0.7106], ["Ca", 0.3196, 0.6243, 0.8168], ["Y", 0.4234, 0.3352, 0.8699], ["O", 0.197, 0.0601, 0.6588], ["O", 0.3496, 0.8461, 0.6674], ["Y", 0.6518, 0.6625, 0.9354], ["O", 0.6328, 0.9794, 0.6819], ["O", 0.8329, 0.701, 0.963], ["O", 0.0354, 0.5093, 0.9649], ["O", 0.5071, 0.0134, 0.9587], ["O", 0.7493, 0.5178, 0.7193], ["Y", 0.4609, 0.0086, 0.7014], ["O", 0.5141, 0.1518, 0.662], ["O", 0.1647, 0.8118, 0.9597], ["O", 0.988, 0.7243, 0.7531], ["O", 0.0224, 0.7315, 0.8537], ["O", 0.3202, 0.8391, 0.9104], ["Y", 0.9735, 0.2811, 0.813], ["O", 0.8018, 0.3654, 0.6571], ["Y", 0.8781, 0.4882, 0.7492], ["O", 0.4362, 0.5117, 0.8419], ["O", 0.3553, 0.6965, 0.6143], ["O", 0.6725, 0.7401, 0.7194], ["O", 0.4419, 0.2001, 0.7123], ["Y", 0.9225, 0.5937, 0.9412], ["Y", 0.4848, 0.5482, 0.7003], ["Y", 0.3358, 0.0105, 0.9344], ["O", 0.2012, 0.4034, 0.7927], ["Y", 0.9719, 0.5607, 0.6423], ["Ca", 0.0023, 0.0535, 0.7577], ["Ca", 0.3831, 0.2996, 0.6438], ["O", 0.0906, 0.2583, 0.7296], ["O", 0.2815, 0.3679, 0.677], ["O", 0.6456, 0.8269, 0.9625], ["Y", 0.6561, 0.343, 0.6913], ["O", 0.7287, 0.387, 0.9575], ["O", 0.7784, 0.5804, 0.9085], ["Y", 0.9967, 0.322, 0.9392], ["Y", 0.5589, 0.8006, 0.7488], ["O", 0.8455, 0.651, 0.6174], ["O", 0.0039, 0.9686, 0.7157], ["Y", 0.3248, 0.9807, 0.6379], ["O", 0.9877, 0.0096, 0.6133], ["O", 0.6392, 0.3799, 0.8595], ["O", 0.4678, 0.5062, 0.9026], ["O", 0.1082, 0.5046, 0.6685], ["Y", 0.2022, 0.6871, 0.6979], ["Y", 0.8039, 0.6173, 0.8637], ["Ca", 0.6626, 0.3211, 0.9113], ["Y", 0.0209, 0.6224, 0.8146], ["O", 0.1809, 0.3569, 0.9639], ["O", 0.7159, 0.7518, 0.8478], ["O", 0.9113, 0.4216, 0.7911], ["O", 0.7787, 0.9986, 0.7459], ["O", 0.4242, 0.1819, 0.6106], ["O", 0.5415, 0.7303, 0.7912], ["Y", 0.6009, 0.5934, 0.8116], ["Y", 0.2713, 0.5151, 0.6399], ["O", 0.2542, 0.0995, 0.7703], ["O", 0.1395, 0.8261, 0.6154], ["O", 0.816, 0.8074, 0.6693], ["O", 0.2397, 0.1789, 0.8471], ["O", 0.8497, 0.1377, 0.9632], ["Y", 0.2601, 0.245, 0.8056], ["Y", 0.1822, 0.1617, 0.6979], ["O", 0.6717, 0.8185, 0.6153], ["O", 0.6555, 0.827, 0.9076], ["O", 0.2984, 0.1529, 0.9615], ["O", 0.5057, 0.9757, 0.7467], ["Ca", 0.0078, 0.026, 0.8467], ["O", 0.0692, 0.5102, 0.7282], ["Y", 0.9994, 0.8726, 0.6441], ["O", 0.4174, 0.2119, 0.9084], ["Ca", 0.2403, 0.6683, 0.9403], ["O", 0.6611, 0.3147, 0.766], ["O", 0.2518, 0.8756, 0.7188], ["O", 0.2168, 0.7362, 0.7927], ["Ca", 0.1964, 0.7117, 0.8751], ["O", 0.4877, 0.5009, 0.9613], ["Y", 0.3194, 0.3316, 0.9344], ["Y", 0.2258, 0.46, 0.749], ["O", 0.4954, 0.3608, 0.8], ["O", 0.8948, 0.1441, 0.8493], ["O", 0.4861, 0.4839, 0.6139], ["Y", 0.5349, 0.8532, 0.644], ["O", 0.478, 0.651, 0.6614], ["O", 0.7971, 0.2137, 0.9112], ["O", 0.1333, 0.2972, 0.9092], ["O", 0.3684, 0.6551, 0.7233], ["Ca", 0.6622, 0.9569, 0.8316], ["Y", 0.5252, 0.6899, 0.8744], ["Y", 0.6793, 0.0018, 0.9342], ["O", 0.7899, 0.2761, 0.7199], ["Ca", 0.9926, 0.3294, 0.8789], ["O", 0.0519, 0.4798, 0.6123], ["Y", 0.9841, 0.3297, 0.6989], ["Y", 0.6555, 0.6367, 0.6394], ["O", 0.0181, 0.7151, 0.6758], ["Y", 0.4572, 0.2782, 0.7537], ["O", 0.7192, 0.1468, 0.8049], ["O", 0.4023, 0.4284, 0.74], ["O", 0.1888, 0.3194, 0.615], ["O", 0.581, 0.4639, 0.6693]]}, "structure_after_r2scan": {"lattice_angstrom": [[9.567, 5.524, 0.0], [-9.567, 5.524, 0.0], [0.0, 0.0, 48.712]], "sites_fractional": [["Ga", 0.011, 0.4948, 0.5766], ["Ga", 0.1586, 0.8267, 0.5776], ["Ga", 0.9987, 0.9984, 0.576], ["Ga", 0.1716, 0.3307, 0.5767], ["Ga", 0.3351, 0.6706, 0.5773], ["Ga", 0.3436, 0.1663, 0.5763], ["Ga", 0.4967, 0.5, 0.5767], ["Ga", 0.6673, 0.8315, 0.5784], ["Ga", 0.4948, 0.9911, 0.5762], ["Ga", 0.6656, 0.3366, 0.5661], ["Ga", 0.834, 0.6645, 0.579], ["Ga", 0.8297, 0.1642, 0.5752], ["N", 0.1672, 0.6672, 0.5629], ["N", 0.3293, 0.9925, 0.5633], ["N", 0.1727, 0.1637, 0.5637], ["N", 0.3314, 0.501, 0.5631], ["N", 0.5036, 0.8326, 0.5627], ["N", 0.4992, 0.3366, 0.5609], ["N", 0.6688, 0.6643, 0.5641], ["N", 0.831, 0.9984, 0.5629], ["N", 0.6612, 0.1646, 0.5627], ["N", 0.8402, 0.5002, 0.564], ["N", 0.9952, 0.8296, 0.5634], ["N", 0.0015, 0.3257, 0.5625], ["Ga", 0.168, 0.6679, 0.5232], ["Ga", 0.3321, 0.9982, 0.5233], ["Ga", 0.1672, 0.1664, 0.5234], ["Ga", 0.3326, 0.5006, 0.5233], ["Ga", 0.5007, 0.8324, 0.5231], ["Ga", 0.4967, 0.334, 0.5212], ["Ga", 0.6673, 0.667, 0.5239], ["Ga", 0.8325, 0.9986, 0.5231], ["Ga", 0.6658, 0.1635, 0.5218], ["Ga", 0.838, 0.5042, 0.5224], ["Ga", 0.9996, 0.833, 0.5234], ["Ga", 0.001, 0.3325, 0.5229], ["N", 0.0, 0.5, 0.5095], ["N", 0.1667, 0.8333, 0.5095], ["N", 0.0, 0.0, 0.5095], ["N", 0.1667, 0.3333, 0.5095], ["N", 0.3333, 0.6667, 0.5095], ["N", 0.3333, 0.1667, 0.5095], ["N", 0.5, 0.5, 0.5095], ["N", 0.6667, 0.8333, 0.5095], ["N", 0.5, 0.0, 0.5095], ["N", 0.6667, 0.3333, 0.5095], ["N", 0.8333, 0.6667, 0.5095], ["N", 0.8333, 0.1667, 0.5095], ["Ga", 0.0, 0.5, 0.4694], ["Ga", 0.1667, 0.8333, 0.4694], ["Ga", 0.0, 0.0, 0.4694], ["Ga", 0.1667, 0.3333, 0.4694], ["Ga", 0.3333, 0.6667, 0.4694], ["Ga", 0.3333, 0.1667, 0.4694], ["Ga", 0.5, 0.5, 0.4694], ["Ga", 0.6667, 0.8333, 0.4694], ["Ga", 0.5, 0.0, 0.4694], ["Ga", 0.6667, 0.3333, 0.4694], ["Ga", 0.8333, 0.6667, 0.4694], ["Ga", 0.8333, 0.1667, 0.4694], ["N", 0.1667, 0.6667, 0.4562], ["N", 0.3333, 1.0, 0.4562], ["N", 0.1667, 0.1667, 0.4562], ["N", 0.3333, 0.5, 0.4562], ["N", 0.5, 0.8333, 0.4562], ["N", 0.5, 0.3333, 0.4562], ["N", 0.6667, 0.6667, 0.4562], ["N", 0.8333, 1.0, 0.4562], ["N", 0.6667, 0.1667, 0.4562], ["N", 0.8333, 0.5, 0.4562], ["N", 0.0, 0.8333, 0.4562], ["N", 1.0, 0.3333, 0.4562], ["Ga", 0.1667, 0.6667, 0.416], ["Ga", 0.3333, 1.0, 0.416], ["Ga", 0.1667, 0.1667, 0.416], ["Ga", 0.3333, 0.5, 0.416], ["Ga", 0.5, 0.8333, 0.416], ["Ga", 0.5, 0.3333, 0.416], ["Ga", 0.6667, 0.6667, 0.416], ["Ga", 0.8333, 1.0, 0.416], ["Ga", 0.6667, 0.1667, 0.416], ["Ga", 0.8333, 0.5, 0.416], ["Ga", 0.0, 0.8333, 0.416], ["Ga", 1.0, 0.3333, 0.416], ["N", 0.0, 0.5, 0.4029], ["N", 0.1667, 0.8333, 0.4029], ["N", 0.0, 0.0, 0.4029], ["N", 0.1667, 0.3333, 0.4029], ["N", 0.3333, 0.6667, 0.4029], ["N", 0.3333, 0.1667, 0.4029], ["N", 0.5, 0.5, 0.4029], ["N", 0.6667, 0.8333, 0.4029], ["N", 0.5, 0.0, 0.4029], ["N", 0.6667, 0.3333, 0.4029], ["N", 0.8333, 0.6667, 0.4029], ["N", 0.8333, 0.1667, 0.4029], ["Ga", 0.0, 0.5, 0.3627], ["Ga", 0.1667, 0.8333, 0.3627], ["Ga", 0.0, 0.0, 0.3627], ["Ga", 0.1667, 0.3333, 0.3627], ["Ga", 0.3333, 0.6667, 0.3627], ["Ga", 0.3333, 0.1667, 0.3627], ["Ga", 0.5, 0.5, 0.3627], ["Ga", 0.6667, 0.8333, 0.3627], ["Ga", 0.5, 0.0, 0.3627], ["Ga", 0.6667, 0.3333, 0.3627], ["Ga", 0.8333, 0.6667, 0.3627], ["Ga", 0.8333, 0.1667, 0.3627], ["N", 0.1667, 0.6667, 0.3496], ["N", 0.3333, 1.0, 0.3496], ["N", 0.1667, 0.1667, 0.3496], ["N", 0.3333, 0.5, 0.3496], ["N", 0.5, 0.8333, 0.3496], ["N", 0.5, 0.3333, 0.3496], ["N", 0.6667, 0.6667, 0.3496], ["N", 0.8333, 1.0, 0.3496], ["N", 0.6667, 0.1667, 0.3496], ["N", 0.8333, 0.5, 0.3496], ["N", 0.0, 0.8333, 0.3496], ["N", 1.0, 0.3333, 0.3496], ["H", 0.3333, 1.0, 0.3286], ["H", 0.1667, 0.1667, 0.3286], ["H", 0.3333, 0.5, 0.3286], ["H", 0.5, 0.8333, 0.3286], ["H", 0.6667, 0.6667, 0.3286], ["H", 0.6667, 0.1667, 0.3286], ["H", 0.8333, 0.5, 0.3286], ["H", 0.0, 0.8333, 0.3286], ["H", 1.0, 0.3333, 0.3286], ["Ga", 0.0011, 0.5001, 0.0013], ["Ga", 0.1668, 0.8344, 0.9975], ["Ga", 0.0006, 0.0028, 0.0063], ["Ga", 0.1652, 0.3374, 0.0005], ["Ga", 0.336, 0.6692, 0.0086], ["Ga", 0.3305, 0.1681, 0.9984], ["Ga", 0.4989, 0.4996, 0.9984], ["Ga", 0.664, 0.8313, 0.9989], ["Ga", 0.5008, 0.007, 0.997], ["Ga", 0.6753, 0.343, 0.9942], ["Ga", 0.8298, 0.6727, 0.9994], ["Ga", 0.8326, 0.1633, 0.9997], ["N", 0.1681, 0.6703, 0.0139], ["N", 0.3326, 0.0011, 0.0118], ["N", 0.1665, 0.1709, 0.0139], ["N", 0.3346, 0.501, 0.0143], ["N", 0.5014, 0.8409, 0.013], ["N", 0.5028, 0.3335, 0.011], ["N", 0.6621, 0.6661, 0.0134], ["N", 0.8303, 0.996, 0.0139], ["N", 0.6679, 0.1718, 0.0111], ["N", 0.8356, 0.5068, 0.0125], ["N", 0.0026, 0.8358, 0.0129], ["N", 0.9967, 0.3314, 0.014], ["Ga", 0.1647, 0.6673, 0.0541], ["Ga", 0.3336, 0.0002, 0.052], ["Ga", 0.1685, 0.1684, 0.0539], ["Ga", 0.3342, 0.4981, 0.0542], ["Ga", 0.5028, 0.8375, 0.0536], ["Ga", 0.5017, 0.3333, 0.0516], ["Ga", 0.6658, 0.6662, 0.0529], ["Ga", 0.8317, 0.9996, 0.0539], ["Ga", 0.6665, 0.1686, 0.0517], ["Ga", 0.8319, 0.4998, 0.0524], ["Ga", 0.0002, 0.8318, 0.0534], ["Ga", 0.9991, 0.3326, 0.0534], ["N", 0.0, 0.5, 0.0665], ["N", 0.1667, 0.8333, 0.0665], ["N", 0.0, 0.0, 0.0665], ["N", 0.1667, 0.3333, 0.0665], ["N", 0.3333, 0.6667, 0.0665], ["N", 0.3333, 0.1667, 0.0665], ["N", 0.5, 0.5, 0.0665], ["N", 0.6667, 0.8333, 0.0665], ["N", 0.5, 0.0, 0.0665], ["N", 0.6667, 0.3333, 0.0665], ["N", 0.8333, 0.6667, 0.0665], ["N", 0.8333, 0.1667, 0.0665], ["Ga", 0.0, 0.5, 0.1066], ["Ga", 0.1667, 0.8333, 0.1066], ["Ga", 0.0, 0.0, 0.1066], ["Ga", 0.1667, 0.3333, 0.1066], ["Ga", 0.3333, 0.6667, 0.1066], ["Ga", 0.3333, 0.1667, 0.1066], ["Ga", 0.5, 0.5, 0.1066], ["Ga", 0.6667, 0.8333, 0.1066], ["Ga", 0.5, 0.0, 0.1066], ["Ga", 0.6667, 0.3333, 0.1066], ["Ga", 0.8333, 0.6667, 0.1066], ["Ga", 0.8333, 0.1667, 0.1066], ["N", 0.1667, 0.6667, 0.1198], ["N", 0.3333, 1.0, 0.1198], ["N", 0.1667, 0.1667, 0.1198], ["N", 0.3333, 0.5, 0.1198], ["N", 0.5, 0.8333, 0.1198], ["N", 0.5, 0.3333, 0.1198], ["N", 0.6667, 0.6667, 0.1198], ["N", 0.8333, 1.0, 0.1198], ["N", 0.6667, 0.1667, 0.1198], ["N", 0.8333, 0.5, 0.1198], ["N", 0.0, 0.8333, 0.1198], ["N", 1.0, 0.3333, 0.1198], ["Ga", 0.1667, 0.6667, 0.16], ["Ga", 0.3333, 1.0, 0.16], ["Ga", 0.1667, 0.1667, 0.16], ["Ga", 0.3333, 0.5, 0.16], ["Ga", 0.5, 0.8333, 0.16], ["Ga", 0.5, 0.3333, 0.16], ["Ga", 0.6667, 0.6667, 0.16], ["Ga", 0.8333, 1.0, 0.16], ["Ga", 0.6667, 0.1667, 0.16], ["Ga", 0.8333, 0.5, 0.16], ["Ga", 0.0, 0.8333, 0.16], ["Ga", 1.0, 0.3333, 0.16], ["N", 0.0, 0.5, 0.1731], ["N", 0.1667, 0.8333, 0.1731], ["N", 0.0, 0.0, 0.1731], ["N", 0.1667, 0.3333, 0.1731], ["N", 0.3333, 0.6667, 0.1731], ["N", 0.3333, 0.1667, 0.1731], ["N", 0.5, 0.5, 0.1731], ["N", 0.6667, 0.8333, 0.1731], ["N", 0.5, 0.0, 0.1731], ["N", 0.6667, 0.3333, 0.1731], ["N", 0.8333, 0.6667, 0.1731], ["N", 0.8333, 0.1667, 0.1731], ["Ga", 0.0, 0.5, 0.2133], ["Ga", 0.1667, 0.8333, 0.2133], ["Ga", 0.0, 0.0, 0.2133], ["Ga", 0.1667, 0.3333, 0.2133], ["Ga", 0.3333, 0.6667, 0.2133], ["Ga", 0.3333, 0.1667, 0.2133], ["Ga", 0.5, 0.5, 0.2133], ["Ga", 0.6667, 0.8333, 0.2133], ["Ga", 0.5, 0.0, 0.2133], ["Ga", 0.6667, 0.3333, 0.2133], ["Ga", 0.8333, 0.6667, 0.2133], ["Ga", 0.8333, 0.1667, 0.2133], ["N", 0.1667, 0.6667, 0.2264], ["N", 0.3333, 1.0, 0.2264], ["N", 0.1667, 0.1667, 0.2264], ["N", 0.3333, 0.5, 0.2264], ["N", 0.5, 0.8333, 0.2264], ["N", 0.5, 0.3333, 0.2264], ["N", 0.6667, 0.6667, 0.2264], ["N", 0.8333, 1.0, 0.2264], ["N", 0.6667, 0.1667, 0.2264], ["N", 0.8333, 0.5, 0.2264], ["N", 0.0, 0.8333, 0.2264], ["N", 1.0, 0.3333, 0.2264], ["H", 0.3333, 1.0, 0.2473], ["H", 0.1667, 0.1667, 0.2473], ["H", 0.3333, 0.5, 0.2473], ["H", 0.5, 0.8333, 0.2473], ["H", 0.6667, 0.6667, 0.2473], ["H", 0.6667, 0.1667, 0.2473], ["H", 0.8333, 0.5, 0.2473], ["H", 0.0, 0.8333, 0.2473], ["H", 1.0, 0.3333, 0.2473], ["O", 0.057, 0.4894, 0.8401], ["Y", 0.9795, 0.1727, 0.6333], ["Y", 0.6572, 0.3317, 0.8117], ["Y", 0.1893, 0.8719, 0.7611], ["Y", 0.6411, 0.2113, 0.6287], ["O", 0.5038, 0.9933, 0.6143], ["O", 0.4122, 0.7838, 0.8509], ["O", 0.0447, 0.5402, 0.9097], ["Y", 0.6818, 0.1324, 0.7597], ["O", 0.956, 0.1435, 0.6767], ["O", 0.8077, 0.1718, 0.6127], ["Y", 0.7829, 0.9522, 0.6997], ["O", 0.7647, 0.5609, 0.8166], ["O", 0.0009, 0.1078, 0.8037], ["Y", 0.8721, 0.7316, 0.7112], ["Ca", 0.2961, 0.6226, 0.8159], ["Y", 0.3988, 0.3282, 0.8701], ["O", 0.184, 0.058, 0.6593], ["O", 0.3325, 0.8409, 0.6674], ["Y", 0.6399, 0.6604, 0.9347], ["O", 0.6142, 0.9702, 0.6828], ["O", 0.8258, 0.6991, 0.9626], ["O", 0.0267, 0.5085, 0.9645], ["O", 0.5, 0.0116, 0.9587], ["O", 0.7294, 0.5118, 0.7199], ["Y", 0.4433, 0.0017, 0.702], ["O", 0.5032, 0.147, 0.6625], ["O", 0.1634, 0.8149, 0.9601], ["O", 0.9657, 0.7153, 0.7536], ["O", 0.9979, 0.7305, 0.8534], ["O", 0.3045, 0.8393, 0.9097], ["Y", 0.954, 0.2827, 0.8135], ["O", 0.792, 0.356, 0.6593], ["Y", 0.8556, 0.4788, 0.7496], ["O", 0.4089, 0.5037, 0.8427], ["O", 0.3461, 0.6921, 0.6141], ["O", 0.6543, 0.7329, 0.7186], ["O", 0.4294, 0.1936, 0.7128], ["Y", 0.9056, 0.5841, 0.9404], ["Y", 0.4652, 0.5394, 0.6999], ["Y", 0.3256, 0.008, 0.935], ["O", 0.1746, 0.397, 0.7925], ["Y", 0.9555, 0.5525, 0.6432], ["Ca", 0.9804, 0.0529, 0.758], ["Ca", 0.3736, 0.2988, 0.6435], ["O", 0.0649, 0.2535, 0.7294], ["O", 0.2646, 0.3623, 0.6755], ["O", 0.6401, 0.826, 0.9624], ["Y", 0.6381, 0.3362, 0.6921], ["O", 0.7193, 0.3831, 0.9576], ["O", 0.7606, 0.5735, 0.9084], ["Y", 0.9864, 0.3191, 0.9393], ["Y", 0.5372, 0.7917, 0.7478], ["O", 0.8355, 0.6467, 0.6176], ["O", 0.9871, 0.9639, 0.7167], ["Y", 0.3159, 0.982, 0.6381], ["O", 0.981, 0.0023, 0.6133], ["O", 0.6148, 0.3735, 0.8597], ["O", 0.4538, 0.5037, 0.903], ["O", 0.0929, 0.5004, 0.6688], ["Y", 0.1832, 0.6818, 0.6984], ["Y", 0.7795, 0.6122, 0.8634], ["Ca", 0.6451, 0.3184, 0.9107], ["Y", 0.9959, 0.6209, 0.8144], ["O", 0.1716, 0.3556, 0.964], ["O", 0.6878, 0.7409, 0.8482], ["O", 0.888, 0.4177, 0.7918], ["O", 0.7558, 0.99, 0.7465], ["O", 0.4194, 0.1813, 0.6108], ["O", 0.4925, 0.6894, 0.7871], ["Y", 0.5719, 0.5839, 0.8119], ["Y", 0.254, 0.5112, 0.6403], ["O", 0.2301, 0.0948, 0.7704], ["O", 0.1334, 0.8274, 0.6153], ["O", 0.8048, 0.8068, 0.6693], ["O", 0.215, 0.174, 0.8471], ["O", 0.844, 0.1347, 0.9633], ["Y", 0.2354, 0.2402, 0.8056], ["Y", 0.1627, 0.1616, 0.6984], ["O", 0.6611, 0.8174, 0.6157], ["O", 0.6361, 0.8238, 0.9072], ["O", 0.2909, 0.1521, 0.9621], ["O", 0.485, 0.9666, 0.7472], ["Ca", 0.9847, 0.0228, 0.8465], ["O", 0.0472, 0.5043, 0.728], ["Y", 0.9907, 0.866, 0.6451], ["O", 0.4015, 0.209, 0.9087], ["Ca", 0.2273, 0.6674, 0.9389], ["O", 0.6376, 0.3058, 0.7667], ["O", 0.2332, 0.8698, 0.7193], ["O", 0.1923, 0.7362, 0.7934], ["Ca", 0.1779, 0.7164, 0.874], ["O", 0.4809, 0.4989, 0.9613], ["Y", 0.3095, 0.3304, 0.9346], ["Y", 0.2058, 0.4552, 0.7486], ["O", 0.4695, 0.3534, 0.8001], ["O", 0.877, 0.1481, 0.8507], ["O", 0.4832, 0.4809, 0.6134], ["Y", 0.5186, 0.8458, 0.6446], ["O", 0.4635, 0.6435, 0.661], ["O", 0.7851, 0.2136, 0.9117], ["O", 0.1237, 0.3007, 0.9092], ["O", 0.3485, 0.6465, 0.7221], ["Ca", 0.647, 0.9835, 0.8389], ["Y", 0.5007, 0.6836, 0.8743], ["Y", 0.6713, 0.0009, 0.9344], ["O", 0.7669, 0.2677, 0.7211], ["Ca", 0.9827, 0.3375, 0.8793], ["O", 0.0427, 0.4829, 0.6126], ["Y", 0.9581, 0.3243, 0.6985], ["Y", 0.6454, 0.6354, 0.6398], ["O", 0.9993, 0.7069, 0.6763], ["Y", 0.434, 0.2696, 0.7539], ["O", 0.696, 0.1443, 0.8068], ["O", 0.3683, 0.4066, 0.7373], ["O", 0.1794, 0.3177, 0.6148], ["O", 0.5686, 0.4597, 0.6693]]}, "definitions": "The barrier for holes is the channel's valence edge less the insulator's, and that for electrons is the insulator's conduction edge less the channel's. By our own rule, the glass's valence edge passes over one filled level for every 20 anions, which in oxides usually puts it 0.2 to 0.7 eV under the highest, and with nitrogen can put it further. Its conduction edge passes over up to as many empty levels that are spread over fewer than ten atoms.", "run_times": ["r²SCAN and HSE06 on the channel's crystal (4 atoms): 11 s on 16 vCPUs (Intel Xeon).", "melt, quench and vibrations of the glass with PET-MAD, 6 runs (96 atoms): 1,374 to 2,374 s each on 4 vCPUs (AMD EPYC).", "r²SCAN relaxation of the glass in the DFT code, 6 runs (96 atoms): 204 to 622 s each on 16 vCPUs (AMD EPYC, Intel Xeon).", "levels of the glass in the DFT code, once with HSE06 and twice with dielectric-dependent PBE0, 6 runs (96 atoms): 176 to 250 s each on 16 vCPUs (AMD EPYC).", "melt and quench of the insulator on the channel with PET-MAD, 10 runs (285 atoms): 653 to 2,272 s each on 16 vCPUs (AMD EPYC, Intel Xeon).", "r²SCAN relaxation of the stack in the DFT code, 10 runs (375 atoms): 393 to 1,110 s each on 16 vCPUs (AMD EPYC, Intel Xeon)."]}